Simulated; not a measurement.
{"formula": "Cd3MnCl8", "space_group": "R-3m", "property": "one free layer's structure and bands, and the energy to peel it off the crystal", "method": {"name": "r²SCAN+U+rVV10 (U = 1.7 eV on Mn), with HSE06 for the gap that is marked so", "program": "dft", "known_error": "Layers with moments or a Hubbard U are all but untested against measurement, and in our tests of r²SCAN+rVV10 on others its exfoliation energies lay within the wide scatter of measurements for three crystals and 35% under the one measurement for a fourth, the gaps of 11 monolayers were on average a fifth narrower than tunnelling spectra give on a substrate (which itself narrows them), and the ionisation energies of three dichalcogenides were within 0.15 eV of the usual values on a substrate, so that with the narrow gaps their affinities came out 0.4 to 0.6 eV too large, while wide-gap BN's ionisation energy was 1.5 eV too small. Those tests were all without HSE06."}, "notes": ["The gap is called direct or indirect in the zone of the layer's magnetic cell.", "The layer's gap and levels depend on the Hubbard U, and on the program: in our tests on three such layers, two programs' gaps differed by 0.03 to 0.5 eV.", "The layer's values leave out spin–orbit coupling.", "The free layer keeps the order of spins that it has within the crystal, and no other was tried.", "The shortest contact between the crystal's layers is Cl–Cl.", "The layer was relaxed with about 14 Å of vacuum between its images, keeping its symmetry, and wasn't tested for distortions or unstable vibrations. Its cell is converged to about 0.3% by its stress, with any steps made between relaxations in fixed cells.", "The space group and the ground state are the bulk crystal's, as are the sizes of the errors in the later notes, though their warnings about the method hold for the layer too.", "The remaining notes are on the crystal's structure and ground state.", "In our tests on five chlorides and bromides, the gap in r²SCAN with a U was up to 1.5 eV too narrow.", "r²SCAN+U+rVV10 can choose the wrong magnetic order, or give one to a crystal that really has none."], "caution": "Some of these results are doubtful; see the notes after them.", "structure": {"free_layer": {"layer_group_in_its_standard_setting": "p-3m1", "cell": {"a": 7.58, "b": 13.127, "gamma": 90.0}, "columns": ["element", "x", "y", "height_Å", "moment_within_its_sphere_μB"], "atoms": [["Cd", 0.0, 0.5, 0.0, 0.0], ["Cd", 0.25, 0.25, 0.0, 0.0], ["Cd", 0.25, 0.75, 0.0, 0.0], ["Cd", 0.5, 0.0, 0.0, 0.0], ["Cd", 0.75, 0.25, 0.0, 0.0], ["Cd", 0.75, 0.75, 0.0, 0.0], ["Mn", 0.0, 0.0, 0.0, 4.52], ["Mn", 0.5, 0.5, 0.0, -4.52], ["Cl", 0.0, 0.6667, -1.455, 0.0], ["Cl", 0.5, 0.1667, -1.455, 0.0], ["Cl", 0.0, 0.162, -1.426, 0.02], ["Cl", 0.2431, 0.919, -1.426, 0.02], ["Cl", 0.2569, 0.419, -1.426, -0.02], ["Cl", 0.5, 0.662, -1.426, -0.02], ["Cl", 0.7431, 0.419, -1.426, -0.02], ["Cl", 0.7569, 0.919, -1.426, 0.02], ["Cl", 0.0, 0.838, 1.426, 0.02], ["Cl", 0.2431, 0.081, 1.426, 0.02], ["Cl", 0.2569, 0.581, 1.426, -0.02], ["Cl", 0.5, 0.338, 1.426, -0.02], ["Cl", 0.7431, 0.581, 1.426, -0.02], ["Cl", 0.7569, 0.081, 1.426, 0.02], ["Cl", 0.0, 0.3333, 1.455, 0.0], ["Cl", 0.5, 0.8333, 1.455, 0.0]], "relaxed_in": "r²SCAN+U+rVV10 (U = 1.7 eV on Mn)"}, "bulk_crystal": {"cell": {"a": 7.6, "c": 17.451}, "sites": [["Cd", "9d", 0.5, 0, 0.5], ["Mn", "3b", 0, 0, 0.5], ["Cl", "6c", 0, 0, 0.249], ["Cl", "18h", 0.162, 0.838, 0.5813]], "relaxed_in": "r²SCAN+U+rVV10 (U = 1.7 eV on Mn)", "starting_structure": "a calculated one from the Alexandria database"}}, "values": {"exfoliation_energy_meV_per_Å2": 12.2, "exfoliation_energy_meV_per_atom": 51, "layer_band_gap_eV": 4.01, "layer_gap_is_direct": true, "layer_valence_top_at": "Γ", "layer_conduction_bottom_at": "Γ", "layer_band_gap_hse06_eV": 4.77, "layer_ionisation_energy_eV": 7.58, "layer_electron_affinity_eV": 3.57, "layer_magnetic_order": "antiferromagnetic", "layer_thickness_between_outermost_nuclei_Å": 2.91, "layer_strain_when_freed_percent": -0.3, "layer_spacing_in_the_crystal_Å": 5.82, "shortest_contact_between_layers_Å": 3.65}, "ground_state": {"method": "r²SCAN+U+rVV10", "program": "dft", "energy_above_hull_meV_per_atom": 3, "magnetic_order": "antiferromagnetic"}, "notes_on_the_results": {"notes": ["Where the edges lie is less sure than the gap, since other valleys may come close.", "In HSE06, by the DFT code, at the same positions and without spin–orbit coupling, the layer's gap is 4.77 eV. The crystal's gap in HSE06 is 4.32 eV.", "The cell given is the layer's magnetic one, with 2 times the area of its chemical cell.", "The remaining notes are on the crystal's structure and ground state.", "The crystal's relaxation began in space group C2/m with 12 atoms in the primitive cell, and ended within 0.03 Å of the higher symmetry of space group R-3m.", "The spins lie 7.3 Å or more apart and hardly couple, so they would be paramagnetic at all but the lowest temperatures."]}, "run_times": {"this_property": ["r²SCAN+U+rVV10 single point, 9 runs (24 atoms, spin-polarised): from 17 s (30 k-points) to 36 s (6 k-points, cell with vacuum) on 16 vCPUs (Intel Xeon), summing to 3.5 min.", "r²SCAN+U+rVV10 relaxation in a fixed cell, 4 runs (24 atoms, 6 k-points, spin-polarised, cell with vacuum, 3 steps): 26 to 75 s each on 16 vCPUs (Intel Xeon), summing to 2.9 min.", "r²SCAN+U+rVV10 single point with band energies, 2 runs (24 atoms, 6 k-points, spin-polarised, cell with vacuum): 54 s (bands at 12 k-points) and 98 s (bands at 32 k-points) on 16 vCPUs (Intel Xeon).", "HSE06 single point with band energies (24 atoms, 4 k-points, bands at 3 k-points, spin-polarised, cell with vacuum): 2.6 min on 32 vCPUs (Intel Xeon).", "HSE06 single point with band energies (24 atoms, 12 k-points, bands at 3 k-points, spin-polarised): 2.1 min on 16 vCPUs (Intel Xeon).", "Together these used 4.3 vCPU-hours."]}}